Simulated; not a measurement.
{"series": "Fluorite oxides with 2 Ba on cation sites and 2 anion vacancies, in a cell of 32 formula units, as a (111) film at -2% strain", "what_changes": "the host", "about": "These values are gathered from the members' own records, and the series may have further members that aren't given here. A pair of members is compared in the methods that have both. The methods disagree on it if two put it in opposite orders, each by more than any stated margin, and it's otherwise too close to tell if one is within that margin. Signs are counted likewise. A percentage is null where the mean size is within the margin. Agreement between methods doesn't show that they're right.", "quantities": [{"quantity": "the monoclinic (P2₁/c) phase's energy over that of the polar phase in the film's named orientation, in meV per formula unit"}, {"quantity": "the tetragonal (P4₂/nmc) phase's energy over that of the polar phase in the film's named orientation, in meV per formula unit"}, {"quantity": "the best-oriented polar phase's energy over that of the polar phase in the film's named orientation, in meV per formula unit"}, {"quantity": "the polar phase's gap, in eV", "methods_and_checks": ["DFT, from structures that the learned potential PET-MAD proposed. Each semilocal functional has its own relaxations, and any other method is a single point on those of r²SCAN+rVV10. A film is a bulk cell, strained from its own composition's stress-free polar phase. The gap counts a defect's level. The nearest checks against measurements follow. The HSE06 gap, against a film of Hf0.5Zr0.5O2: 6% too high on 1 value (mark 10%). This met our marks."], "members": [{"member": "Hf0.5Zr0.5O2"}, {"member": "HfO2"}, {"member": "ZrO2"}], "agreement": {"margin": 0.03, "all methods": {"on_each_member's_sign": {"agree": 3, "disagree": 0}, "on_each_pair's_order": {"agree": 3, "disagree": 0}}}}, {"quantity": "the barrier to uniform reversal across the cation planes, in meV per formula unit"}, {"quantity": "the barrier on the lowest free path found, in meV per formula unit"}, {"quantity": "the polarisation that reverses across the cation planes, in μC/cm²", "methods_and_checks": ["DFT, from structures that the learned potential PET-MAD proposed. Each semilocal functional has its own relaxations, and any other method is a single point on those of r²SCAN+rVV10. A film is a bulk cell, strained from its own composition's stress-free polar phase. The nearest checks against measurements follow, for r²SCAN+rVV10. The polarisation by the tetragonal route, against spontaneous ones inferred from Y-doped HfO2 films: 12% off on 3 values (mark 20%). This met our marks. That polarisation, against √3 times the remanent one of (111) HfO2 films with Ce, Y or Zr: 2.1 times as large on 5 values (mark 20%); the changes are 46% off; 2 of 2 go the right way. This missed our marks. A remanent value counts only the part of a film that is polar and switches."], "members": [{"member": "Hf0.5Zr0.5O2"}, {"member": "HfO2"}, {"member": "ZrO2"}], "agreement": {"margin": 0.3, "all methods": {"on_each_member's_sign": {"agree": 3, "disagree": 0}, "on_each_pair's_order": {"agree": 2, "disagree": 0, "too_close_to_tell": 1}}}}]}